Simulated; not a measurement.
{"material": "PtSb on Si(001)", "family": "metallic compounds on silicon and germanium", "design": {"semiconductor": "Si", "face": "(001)", "contact": "PtSb"}, "name": "PtSb on Si(001)", "semiconductor": "Si", "semiconductor_face": "(001)", "contact": "PtSb", "contact_structure": "relaxed from COD 1538731", "contact_space_group": "P6_3/mmc", "spin": "none, so any magnetic order is left out", "terminating_element": null, "segregated_element": null, "method": "Periodic cells of alternating semiconductor and contact, each with two interfaces and its own orientation of the contact, which takes the strain. The learned potential PET-MAD chose each cell's endings and arrangement. Our DFT code then relaxed all but the semiconductor's middle in r²SCAN (PAW, 480 eV). A barrier joins r²SCAN's Fermi level to the bulk's HSE06 band edges through the electrostatic potential in that middle, with spin–orbit coupling in the valence edge. It and the interface energy are means of the cell's two interfaces. The interface energy is against the bulk semiconductor and the strained contact, whose strain energy is the learned potential's, at the chemical potentials given, and against the pure element for any added atoms. A relaxation has settled once its forces are under 0.12 eV/Å and the next step promises under 0.03 eV, or once they are under 0.35 eV/Å and two steps have gained under 0.03 eV.", "check_against_measurements": {"summary": "This method failed its comparison with measurements on such contacts. Against published barriers of 12 compound contacts on Si and Ge, half of them sputtered nitrides and most with one reading, it was 0.30 eV off (root mean square). The difference between two contacts was 0.36 eV off, which is worse than the 0.26 eV of predicting none, and had the right sign in only 7 of 18 pairs that differ by 0.2 eV or more. Three of the nitrides, including the worst miss, had an amorphous layer at the interface, which the calculation lacks, but it fails without them too. SiGe and interface energies are unchecked. So these values are this method's, and aren't known to be a real contact's.", "properties": {}}, "notes": ["every interface is clean and at 0 K; the search lets the outer 3 to 4 Å of each crystal mix, which for a reactive metal can take up most or all of the contact, as that may be only 11 Å thick", "the search is short and can miss the lowest arrangement, and the barriers have no image lowering or band bending", "the k-mesh is shifted to leave out the zone's centre, so states at a band's very edge aren't sampled; a negative barrier means that the Fermi level lies in the band, and its size is rough", "VASP supplied the band edges' small steps from the k-mesh to the true extrema, and the spin–orbit shift"], "caution": "Some of these results are doubtful; see the notes after them.", "electron_barrier_eV": 0.75, "hole_barrier_eV": 0.37, "hse06_band_gap_eV": 1.12, "interface_energy_J_per_m2": 0.18, "values_are": "means over the cells", "cells_without_a_result": 0, "barrier_standard_error_eV": 0.14, "barrier_standard_error_is": "from the 0.14 eV by which such a contact's cells usually scatter", "chemical_potentials_against_the_elements_eV": {"Si": 0.0, "Pt": -0.43, "Sb": -0.43}, "cells": [{"contact_face": "(10-10)", "contact_strains_percent": [-1.6, -2.4], "area_angstrom2": 88.8, "formula": "Pt34Sb24Si105", "electron_barrier_eV": 0.75, "hole_barrier_eV": 0.37, "interface_energy_J_per_m2": 0.18, "rough_electron_barriers_at_the_semiconductors_upper_and_lower_faces_from_the_field_in_its_middle_eV": [0.66, 0.83], "k_mesh": [6, 2, 1], "largest_force_eV_per_angstrom": 0.079, "relaxation_settled": true, "thickest_mixed_layer_angstrom": 1.9, "contact_atoms": 58, "contact_atoms_over_3.6_angstrom_from_the_semiconductors": 31, "structure_from_the_learned_potential": {"lattice_angstrom": [[3.846, 3.846, 0.0], [-11.539, 11.539, 0.0], [-4.257, 3.858, 36.876]], "species": ["Sb", "Sb", "Sb", "Sb", "Sb", "Sb", "Sb", "Sb", "Pt", "Pt", "Pt", "Pt", "Pt", "Si", "Si", "Pt", "Si", "Pt", "Si", "Pt", "Si", "Pt", "Si", "Si", "Si", "Si", "Si", "Si", "Si", "Si", "Si", "Si", "Si", "Si", "Si", "Si", "Si", "Si", "Si", "Si", "Si", "Si", "Si", "Si", "Si", "Si", "Si", "Si", "Si", "Si", "Si", "Si", "Si", "Si", "Si", "Si", "Si", "Si", "Si", "Si", "Si", "Si", "Si", "Si", "Si", "Si", "Si", "Si", "Si", "Si", "Si", "Si", "Si", "Si", "Si", "Si", "Si", "Si", "Si", "Si", "Si", "Si", "Si", "Si", "Si", "Si", "Si", "Si", "Si", "Si", "Si", "Si", "Si", "Si", "Si", "Si", "Si", "Si", "Si", "Si", "Si", "Si", "Si", "Si", "Si", "Si", "Si", "Si", "Si", "Si", "Si", "Si", "Si", "Si", "Si", "Si", "Pt", "Si", "Si", "Si", "Si", "Pt", "Si", "Si", "Pt", "Pt", "Pt", "Pt", "Pt", "Pt", "Pt", "Sb", "Sb", "Sb", "Sb", "Sb", "Sb", "Sb", "Sb", "Pt", "Pt", "Pt", "Pt", "Pt", "Pt", "Pt", "Pt", "Sb", "Sb", "Sb", "Sb", "Sb", "Sb", "Sb", "Sb", "Pt", "Pt", "Pt", "Pt", "Pt", "Pt", "Pt", "Pt"], "cartesian_positions_angstrom": [[1.365, 2.686, -16.517], [-1.565, 5.439, -16.545], [-4.464, 8.23, -16.331], [-7.395, 11.229, -16.308], [1.868, 5.758, -15.391], [-4.159, 11.516, -15.039], [-4.98, 5.005, -15.147], [-6.863, 14.506, -14.808], [-0.428, 6.265, -14.284], [0.394, 1.839, -14.226], [-3.512, 8.973, -13.928], [-6.686, 11.915, -13.799], [-2.688, 4.713, -13.633], [-0.465, 3.949, -13.422], [-8.968, 12.748, -13.301], [-6.126, 7.683, -13.057], [-5.62, 9.89, -13.085], [2.482, 3.532, -13.05], [-2.318, 7.042, -12.906], [-8.999, 10.657, -12.297], [-0.168, 7.628, -11.855], [-4.688, 11.555, -11.654], [-4.249, 7.719, -11.623], [-11.168, 11.416, -11.506], [0.669, 3.814, -11.453], [-7.044, 11.651, -11.247], [-3.996, 9.71, -10.323], [-3.964, 5.7, -10.371], [0.139, 5.811, -10.317], [-7.837, 9.528, -10.236], [0.169, 1.875, -10.217], [-7.599, 13.516, -9.975], [-1.92, 5.75, -9.034], [-2.019, 9.622, -8.954], [-1.829, 1.974, -8.9], [-5.848, 9.571, -8.88], [-9.574, 13.452, -8.74], [-9.553, 9.662, -8.66], [-1.959, 7.675, -7.597], [-1.9, 3.894, -7.539], [-5.795, 7.655, -7.51], [1.942, 3.901, -7.491], [-5.775, 11.49, -7.468], [-9.586, 11.573, -7.354], [-7.694, 7.673, -6.121], [-7.656, 11.541, -6.071], [-3.864, 3.848, -6.183], [-3.85, 7.682, -6.156], [-11.551, 11.549, -6.092], [0.005, 3.864, -6.135], [-7.693, 9.616, -4.76], [-7.693, 13.462, -4.76], [-3.846, 5.77, -4.76], [-3.846, 9.616, -4.76], [0.0, 1.923, -4.76], [0.0, 5.77, -4.76], [-5.77, 5.77, -3.4], [-5.77, 9.616, -3.4], [-1.923, 1.923, -3.4], [-1.923, 5.77, -3.4], [-9.616, 9.616, -3.4], [-9.616, 13.462, -3.4], [-5.77, 7.693, -2.04], [-5.77, 11.539, -2.04], [-1.923, 3.846, -2.04], [-1.923, 7.693, -2.04], [-9.616, 11.539, -2.04], [1.923, 3.846, -2.04], [-3.846, 3.846, -0.68], [-3.846, 7.693, -0.68], [-11.539, 11.539, -0.68], [0.0, 3.846, -0.68], [-7.693, 7.693, -0.68], [-7.693, 11.539, -0.68], [-3.846, 5.77, 0.68], [-3.846, 9.616, 0.68], [0.0, 1.923, 0.68], [0.0, 5.77, 0.68], [-7.693, 9.616, 0.68], [-7.693, 13.462, 0.68], [-1.923, 1.923, 2.04], [-1.923, 5.77, 2.04], [-9.616, 9.616, 2.04], [-9.616, 13.462, 2.04], [-5.77, 5.77, 2.04], [-5.77, 9.616, 2.04], [-1.923, 3.846, 3.4], [-1.923, 7.693, 3.4], [-9.616, 11.539, 3.4], [1.923, 3.846, 3.4], [-5.77, 7.693, 3.4], [-5.77, 11.539, 3.4], [-11.539, 11.539, 4.76], [0.0, 3.846, 4.76], [-7.693, 7.693, 4.76], [-7.693, 11.539, 4.76], [-3.846, 3.846, 4.76], [-3.846, 7.693, 4.76], [-0.016, 1.919, 6.141], [0.019, 5.765, 6.185], [-7.708, 9.618, 6.1], [-7.654, 13.447, 6.126], [-3.86, 5.794, 6.14], [-3.881, 9.612, 6.078], [-9.596, 13.351, 7.429], [-5.843, 5.831, 7.441], [-5.79, 9.643, 7.432], [-1.925, 5.892, 7.521], [-5.732, 13.388, 7.52], [1.941, 5.704, 7.583], [-5.935, 7.756, 8.778], [-9.51, 11.476, 8.841], [2.035, 3.688, 8.827], [-1.944, 7.851, 8.902], [-5.656, 11.458, 8.902], [-2.343, 4.437, 9.297], [-1.671, 2.27, 9.932], [-4.005, 7.625, 10.012], [-7.575, 15.062, 10.178], [-7.583, 11.367, 10.205], [0.435, 3.282, 10.502], [-4.304, 4.927, 10.461], [-3.809, 11.473, 10.433], [0.179, 6.636, 11.19], [-1.259, 4.796, 11.387], [-6.982, 13.214, 11.524], [-3.446, 9.377, 11.589], [-8.137, 9.648, 11.74], [2.225, 3.043, 12.143], [0.137, 1.267, 11.93], [-5.028, 7.006, 12.1], [-8.957, 12.012, 13.031], [-5.785, 9.391, 12.936], [-2.69, 6.436, 13.064], [-0.013, 3.654, 13.432], [-5.398, 12.688, 14.173], [0.565, 6.961, 14.253], [3.306, 4.091, 14.418], [-2.425, 9.842, 14.227], [-9.726, 11.189, 15.657], [-0.988, 2.66, 15.764], [-3.759, 5.504, 15.404], [-6.813, 8.364, 15.504], [-7.814, 13.113, 15.394], [0.964, 4.598, 15.743], [-1.852, 7.451, 15.471], [-4.911, 10.299, 15.354], [-7.284, 10.752, 16.747], [1.423, 2.089, 16.893], [-1.423, 5.122, 16.864], [-4.38, 7.876, 16.63], [-6.823, 14.127, 18.031], [1.903, 5.477, 18.157], [-0.926, 8.397, 17.908], [-3.956, 11.23, 17.862], [0.388, 1.084, 19.464], [-2.413, 4.134, 19.16], [-5.358, 6.929, 19.126], [-8.255, 9.753, 19.206], [2.333, 2.979, 19.299], [-0.435, 6.028, 19.411], [-3.421, 8.837, 18.976], [-6.347, 11.704, 19.162]]}, "structure_relaxed_in_r2scan": {"lattice_angstrom": [[3.846, 3.846, 0.0], [-11.539, 11.539, 0.0], [-4.209, 3.83, 36.931]], "species": ["Sb", "Sb", "Sb", "Sb", "Sb", "Sb", "Sb", "Sb", "Pt", "Pt", "Pt", "Pt", "Pt", "Si", "Si", "Pt", "Si", "Pt", "Si", "Pt", "Si", "Pt", "Si", "Si", "Si", "Si", "Si", "Si", "Si", "Si", "Si", "Si", "Si", "Si", "Si", "Si", "Si", "Si", "Si", "Si", "Si", "Si", "Si", "Si", "Si", "Si", "Si", "Si", "Si", "Si", "Si", "Si", "Si", "Si", "Si", "Si", "Si", "Si", "Si", "Si", "Si", "Si", "Si", "Si", "Si", "Si", "Si", "Si", "Si", "Si", "Si", "Si", "Si", "Si", "Si", "Si", "Si", "Si", "Si", "Si", "Si", "Si", "Si", "Si", "Si", "Si", "Si", "Si", "Si", "Si", "Si", "Si", "Si", "Si", "Si", "Si", "Si", "Si", "Si", "Si", "Si", "Si", "Si", "Si", "Si", "Si", "Si", "Si", "Si", "Si", "Si", "Si", "Si", "Si", "Si", "Si", "Pt", "Si", "Si", "Si", "Si", "Pt", "Si", "Si", "Pt", "Pt", "Pt", "Pt", "Pt", "Pt", "Pt", "Sb", "Sb", "Sb", "Sb", "Sb", "Sb", "Sb", "Sb", "Pt", "Pt", "Pt", "Pt", "Pt", "Pt", "Pt", "Pt", "Sb", "Sb", "Sb", "Sb", "Sb", "Sb", "Sb", "Sb", "Pt", "Pt", "Pt", "Pt", "Pt", "Pt", "Pt", "Pt"], "cartesian_positions_angstrom": [[1.422, 2.809, -16.56], [-1.562, 5.576, -16.589], [-4.408, 8.308, -16.328], [-7.434, 11.246, -16.346], [1.855, 5.791, -15.426], [-4.177, 11.46, -15.021], [-4.867, 5.162, -14.754], [-6.846, 14.52, -14.871], [-0.433, 6.266, -14.289], [0.413, 1.825, -14.332], [-3.524, 8.917, -13.881], [-6.67, 11.937, -13.839], [-2.629, 4.696, -13.43], [-0.391, 3.921, -13.498], [-8.958, 12.721, -13.381], [-6.101, 7.652, -13.095], [-5.67, 9.88, -13.096], [2.499, 3.497, -13.06], [-2.281, 7.016, -12.84], [-9.018, 10.675, -12.31], [-0.18, 7.593, -11.75], [-4.666, 11.515, -11.644], [-4.258, 7.716, -11.598], [-11.168, 11.421, -11.496], [0.667, 3.786, -11.463], [-7.031, 11.631, -11.282], [-3.997, 9.684, -10.288], [-3.959, 5.69, -10.332], [0.12, 5.754, -10.286], [-7.823, 9.503, -10.235], [0.155, 1.867, -10.222], [-7.593, 13.496, -9.991], [-1.926, 5.739, -8.998], [-2.022, 9.621, -8.923], [-1.832, 1.96, -8.89], [-5.859, 9.579, -8.862], [-9.57, 13.44, -8.756], [-9.55, 9.656, -8.669], [-1.957, 7.666, -7.581], [-1.906, 3.876, -7.526], [-5.799, 7.662, -7.495], [1.944, 3.886, -7.495], [-5.778, 11.498, -7.462], [-9.588, 11.566, -7.361], [-7.699, 7.673, -6.113], [-7.66, 11.542, -6.072], [-3.862, 3.846, -6.174], [-3.852, 7.682, -6.15], [-11.551, 11.546, -6.095], [0.008, 3.863, -6.136], [-7.693, 9.616, -4.76], [-7.693, 13.462, -4.76], [-3.846, 5.77, -4.76], [-3.846, 9.616, -4.76], [0.0, 1.923, -4.76], [0.0, 5.77, -4.76], [-5.77, 5.77, -3.4], [-5.77, 9.616, -3.4], [-1.923, 1.923, -3.4], [-1.923, 5.77, -3.4], [-9.616, 9.616, -3.4], [-9.616, 13.462, -3.4], [-5.77, 7.693, -2.04], [-5.77, 11.539, -2.04], [-1.923, 3.846, -2.04], [-1.923, 7.693, -2.04], [-9.616, 11.539, -2.04], [1.923, 3.846, -2.04], [-3.846, 3.846, -0.68], [-3.846, 7.693, -0.68], [-11.539, 11.539, -0.68], [0.0, 3.846, -0.68], [-7.693, 7.693, -0.68], [-7.693, 11.539, -0.68], [-3.846, 5.77, 0.68], [-3.846, 9.616, 0.68], [0.0, 1.923, 0.68], [0.0, 5.77, 0.68], [-7.693, 9.616, 0.68], [-7.693, 13.462, 0.68], [-1.923, 1.923, 2.04], [-1.923, 5.77, 2.04], [-9.616, 9.616, 2.04], [-9.616, 13.462, 2.04], [-5.77, 5.77, 2.04], [-5.77, 9.616, 2.04], [-1.923, 3.846, 3.4], [-1.923, 7.693, 3.4], [-9.616, 11.539, 3.4], [1.923, 3.846, 3.4], [-5.77, 7.693, 3.4], [-5.77, 11.539, 3.4], [-11.539, 11.539, 4.76], [0.0, 3.846, 4.76], [-7.693, 7.693, 4.76], [-7.693, 11.539, 4.76], [-3.846, 3.846, 4.76], [-3.846, 7.693, 4.76], [-0.025, 1.916, 6.13], [0.005, 5.766, 6.172], [-7.728, 9.621, 6.092], [-7.676, 13.444, 6.126], [-3.86, 5.793, 6.144], [-3.869, 9.612, 6.074], [-9.627, 13.315, 7.43], [-5.832, 5.831, 7.447], [-5.796, 9.642, 7.389], [-1.926, 5.902, 7.53], [-5.756, 13.398, 7.503], [1.926, 5.674, 7.546], [-5.918, 7.772, 8.743], [-9.59, 11.452, 8.869], [1.993, 3.661, 8.795], [-1.935, 7.854, 8.903], [-5.704, 11.457, 8.84], [-2.292, 4.429, 9.311], [-1.594, 2.254, 9.876], [-4.001, 7.671, 10.016], [-7.671, 15.038, 10.224], [-7.62, 11.365, 10.154], [0.452, 3.337, 10.532], [-4.266, 4.868, 10.483], [-3.85, 11.515, 10.318], [0.272, 6.628, 11.191], [-1.212, 4.889, 11.404], [-7.006, 13.163, 11.517], [-3.408, 9.472, 11.47], [-8.103, 9.614, 11.674], [2.197, 3.096, 12.199], [0.122, 1.328, 11.909], [-4.954, 6.969, 12.098], [-8.998, 11.987, 12.923], [-5.708, 9.413, 12.716], [-2.639, 6.492, 13.113], [-0.066, 3.67, 13.489], [-5.33, 12.686, 14.11], [0.67, 7.02, 14.288], [3.35, 4.12, 14.433], [-2.372, 9.91, 14.255], [-9.751, 11.126, 15.777], [-0.871, 2.644, 15.907], [-3.695, 5.556, 15.499], [-6.923, 8.335, 15.722], [-7.812, 13.061, 15.05], [1.001, 4.65, 15.72], [-1.784, 7.501, 15.471], [-4.93, 10.188, 15.09], [-7.194, 10.86, 16.536], [1.634, 2.116, 16.768], [-1.358, 5.183, 16.902], [-4.401, 7.944, 16.611], [-6.675, 14.216, 18.196], [2.001, 5.467, 18.221], [-0.907, 8.452, 17.921], [-3.974, 11.376, 18.043], [0.396, 1.041, 19.733], [-2.41, 4.196, 19.162], [-5.319, 6.976, 19.254], [-8.372, 9.623, 19.718], [2.341, 2.903, 19.196], [-0.334, 6.015, 19.463], [-3.415, 8.912, 18.91], [-6.506, 11.631, 18.941]]}}], "notes_on_the_results": {"notes": ["the chemical potentials given are in the middle of the range that the two crystals allow; the search could add or remove atoms at those, as if from a reservoir, and the interface energy includes what that gained; had the two crystals been their only source, with pure elements left over, the same cells would give about 0.6 J/m², or less if those elements reacted in turn", "in its cell the two crystals have mixed, so the interface isn't abrupt: the barrier there is that of the mixed layer found, and not of the contact's own crystal and face, and the interface energy includes the heat of that reaction, as far as this thin cell and short search let it go"]}, "run_times": ["structure search with the learned potential PET-MAD (163 atoms): 586 s on 16 vCPUs (Intel Xeon).", "r²SCAN relaxation in our DFT code (163 atoms): 590 s on 16 vCPUs (Intel Xeon).", "r²SCAN single point in our DFT code (163 atoms): 530 s on 16 vCPUs (AMD EPYC)."]}